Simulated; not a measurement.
{"formula": "BaMg9In2", "space_group": "I4_1/amd", "property": "orbital make-up of the electronic states", "method": {"name": "r²SCAN, with Löwdin's projections of the states", "program": "our DFT code", "known_error": "In our tests on 61 crystals, our DFT code and VASP agreed within 0.05 eV on a centre and 1 point on a share nine times in ten, but another choice of orbitals often changes a share by 10 to 60% of itself, and typically moves a centre by 0.1 eV, or by 0.3 for an early metal's d and 0.7 for a metal's p."}, "notes": ["Our DFT code projects the states on free atoms' orbitals, made orthogonal by Löwdin's method, and our own script averages over energy, so counts and shares are approximate.", "A shell's centre is the mean energy of the middle 80% of its filled states, over all its element's atoms, and its marks are the means around their 10% and 90% points. Its count includes its share of the bonds, so a formally empty shell has one too.", "Energies are from the Fermi level, and states are counted down to −17 eV. A shell may have gaps between its marks, so its centre is a mean and needn't be a level. Weight in a distant band can pull a mark far out, and the centre too.", "Densities of states are of both spins, and are converged to about 5%, except beside narrow peaks and in dips. Those at the Fermi level are averaged over about 0.1 eV, so beside a steep edge they take in its tail.", "The empty d shell of Ba is projected on for the shares, and not for the counts.", "The d shell of Ba is wide enough to take in part of the neighbours' states, so its weight at the Fermi level can be too high.", "These states are calculated without spin–orbit coupling, which would split Ba 5p and In 5p."], "caution": "Some of these results are doubtful; see the notes after them.", "values": {"filled_shells": {"Ba 5p": {"electrons_per_atom": 6.0, "centre_eV": -14.24, "lower_mark_eV": -14.3, "upper_mark_eV": -14.2}, "In 5s": {"electrons_per_atom": 1.7, "centre_eV": -6.01, "lower_mark_eV": -7.7, "upper_mark_eV": -2.4}, "In 5p": {"electrons_per_atom": 3.9, "centre_eV": -2.52, "lower_mark_eV": -4.9, "upper_mark_eV": -0.9}}, "states_at_the_fermi_level_per_eV_per_atom": 0.45, "mean_states_per_eV_per_atom_in_ranges_from_the_fermi_level": {"−1.5 to 0 eV": 0.39, "−0.3 to 0 eV": 0.33, "0 to 0.3 eV": 0.5, "0 to 1.5 eV": 0.49}, "shares_at_the_fermi_level_percent": {"Ba 5d": 20, "In 5p": 12, "In 5s": 4, "the rest": 64}, "states_at_the_fermi_level_per_eV_per_atom_of_its_element": {"Ba 5d": 1.12, "In 5s": 0.1, "In 5p": 0.32}}, "structure": {"origin_choice": 2, "cell": {"a": 12.331, "c": 8.017}, "sites": [["Ba", "4a", 0, 0.75, 0.125], ["Mg", "4b", 0, 0.25, 0.375], ["Mg", "32i", 0.1237, 0.0464, 0.1826], ["In", "8d", 0, 0, 0.5]], "relaxed_in": "r²SCAN", "starting_structure": "a calculated one from the Alexandria database"}, "ground_state": {"method": "r²SCAN", "program": "our DFT code", "energy_above_hull_meV_per_atom": 12, "magnetic_order": "none"}, "notes_on_the_results": {"notes": ["Within 1.5 eV of the Fermi level the density of states, per eV and atom and averaged over about 0.1 eV, is highest (0.60) at +1.10 eV. Within 1.5 eV of the Fermi level it is lowest (0.26) at −0.30 eV.", "The rest of the states lies in shells that aren't named, such as most elements' outer s, or in no orbital, as between the atoms. At the Fermi level it is so large that the named shells are a poor description. Most metals' empty p shells aren't projected on, so their neighbours' counts and shares take in part of that weight."]}, "run_times": {"this_property": ["Our DFT code, r²SCAN single point with density of states, 2 runs (24 atoms, 6×6×6 k-mesh, 10×10×10 k-mesh for the density of states): 74 to 75 s each on 16 vCPUs (AMD EPYC).", "Of these, the runs added for the analysis of the shells (methods run: r²SCAN) used 20 vCPU-minutes.", "Of these, the runs added for the analysis of the Fermi level (methods run: r²SCAN) used 20 vCPU-minutes.", "A calculation may also rest on runs that weren't added for it."]}}